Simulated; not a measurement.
{"material": "Sr₀.₅Pb₀.₅HfO₃/SrSnO₃ on PrScO₃(001)", "family": "junctions of perovskite oxides", "design": {"substrate": "PrScO3", "face": "001", "first": "Sr0.5Pb0.5HfO3", "second": "SrSnO3"}, "junction": "Sr₀.₅Pb₀.₅HfO₃/SrSnO₃ on PrScO₃(001)", "structure": "perovskite", "substrate": "PrScO₃", "face": "(001)", "method": {"program": "dft", "version": "0.2.0 for most permittivities and relaxations of superlattices", "settings": "PAW at 520 eV. Each layer is relaxed in r²SCAN as a strained bulk crystal. Its band edges are those of a dielectric-dependent hybrid, which is PBE0 with its share of exact exchange set once to the inverse of the layer's electronic permittivity in r²SCAN. r²SCAN adds the shifts from a finer k-mesh and from spin–orbit coupling. The potentials at the atoms of an r²SCAN superlattice line up the two layers, whose middles are held while the interfaces relax, and the barriers are the mean of its two interfaces'."}, "check_against_measurements": {"summary": "The barrier for holes was compared with five measured junctions (Schafranek et al., 2011; Treske et al., 2015; Baniecki et al., 2017; Kim et al., 2019; Hoffmann et al., 2026), which are too few for a verdict. Two of the five are photoemission values that their authors think 0.3 and 0.4 eV too small, and two more junctions were left out since laboratories disagree. Its mean error was 0.58 eV in a value, more than the measured values' mean size of 0.34 eV, and 0.43 eV in a change between two junctions, which beats predicting no change (0.73 eV) only through one of the five. Two barriers calculated as 1.1 eV were measured as 0.16 and 0.30 eV, and one calculated as −0.54 eV as 0.15 eV. HSE06, which hadn't been chosen beforehand, did better on the same five, with 0.37 eV in a value and 0.16 eV in a change. The barrier for electrons did worse than predicting no change, with a mean error of 1.2 eV on six junctions, whose values were derived from valence offsets and gaps, or from tunnelling fits that their authors call underestimates (Kim et al., 2017 and 2019; Cho et al., 2021). Alloys and the gaps are unchecked.", "properties": {"barrier for holes": {"bar": "missed, with too few cases, an error in a change of 0.43 eV, against a bar of 0.35 and 0.73 for predicting no change, and an error in a value of 0.58 eV, against a bar of 0.17", "least_change_taken_as_resolved": "0.75 eV"}}, "failed": {"barrier for electrons": "an error in a change of 0.83 eV, against a bar of 0.13 and 0.27 for predicting no change"}}, "warnings": "An alloy is one small ordered cell, the interfaces are undoped, and the atoms don't vibrate. Whether a layer could be grown, or would relax its strain, separate or take another structure, is untested. Each bulk layer keeps a centre of inversion, so a ferroelectric is calculated unpolarised. The superlattice's free planes can polarise. In five junctions with a titanate, barring their moves in the plane changed the r²SCAN line-up by up to 0.05 eV. Relaxed in the DFT code's r²SCAN, eleven alloys' lattice constants lay from 0.1% below to 0.8% above the interpolated ones, so an alloy's strains can be out by that much. Two B cations in equal amounts are in rock-salt order, whose gap may be far from a random alloy's. The layers share an AO plane at one interface and a BO₂ plane at the other, and the barriers are the mean of the two. Those planes leave no charge even where the cations' valences differ, so any electron gas is left out.", "definitions": "The barrier for electrons is the second layer's conduction edge less the first's, and that for holes is the first's valence edge less the second's. Of the four methods, the last is the result, and the only one that the check against measurements speaks of. The substrate only sets the lattice in the plane. Strain is positive under tension, against a lattice that in an alloy is interpolated linearly between calculated ones.", "barriers_from_the_first_layer_into_the_second_eV": {"r²SCAN": {"electrons": -1.908, "holes": 0.814}, "HSE06": {"electrons": -1.999, "holes": 1.191}, "dielectric-dependent hybrid": {"electrons": -1.889, "holes": 1.447}, "that hybrid with spin–orbit coupling": {"electrons": -1.27, "holes": 1.455}}, "calculated_alignment": "staggered (type II)", "layers": [{"material": "Sr₀.₅Pb₀.₅HfO₃", "is_an_ordered_model_of_an_alloy": true, "strains_along_the_cell_vectors_in_the_plane_percent": [-1.54, -1.54], "principal_strains_in_the_plane_percent": [-1.54, -1.54], "strain_along_the_growth_percent": 1.26, "mean_bonds_A": {"Hf–O": 2.076}, "mean_B_O_B_angles_degrees": {"in the plane": 156.1, "across the plane": 161.5}, "electronic_permittivity_r2scan": 4.88, "share_of_exact_exchange": 0.205, "orbitals_of_the_edges_r2scan": {"valence": {"O 2p": 0.753, "Pb 6s": 0.239}, "conduction": {"O 2s": 0.081, "O 2p": 0.139, "Hf 6s": 0.006, "Hf 5d": 0.107, "Pb 6p": 0.656}}, "gap_eV": {"r²SCAN": 3.762, "HSE06": 4.39, "dielectric-dependent hybrid": 4.768, "that hybrid with spin–orbit coupling": 4.147}, "structure_before_relaxing_A": {"symbols": ["O", "O", "O", "O", "O", "O", "O", "O", "O", "O", "O", "O", "Hf", "Hf", "Hf", "Hf", "Sr", "Pb", "Sr", "Pb"], "cell": [[5.708, 0.0, 0.0], [0.0, 5.708, 0.0], [0.0, 0.0, 8.274457]], "positions": [[1.2843, 1.5697, -0.206866], [4.1383, 1.2843, 0.206866], [1.5697, 4.4237, -0.206866], [4.4237, 4.1383, 0.206866], [0.285393, 0.0, 2.068614], [2.568607, 2.854, 2.068614], [1.2843, 1.5697, 4.344095], [4.1383, 1.2843, 3.930362], [1.5697, 4.4237, 4.344095], [4.4237, 4.1383, 3.930362], [-0.285393, 0.0, 6.205843], [3.139393, 2.854, 6.205843], [0.0, 0.0, 0.0], [2.854, 2.854, 0.0], [0.0, 0.0, 4.137229], [2.854, 2.854, 4.137229], [2.854, 0.0, 2.068614], [0.0, 2.854, 2.068614], [2.854, 0.0, 6.205843], [0.0, 2.854, 6.205843]]}, "structure_after_relaxing_A": {"symbols": ["O", "O", "O", "O", "O", "O", "O", "O", "O", "O", "O", "O", "Hf", "Hf", "Hf", "Hf", "Sr", "Pb", "Sr", "Pb"], "cell": [[5.708, 0.0, 0.0], [0.0, 5.708, 0.0], [0.0, 0.0, 8.301039]], "positions": [[1.20711, 1.648059, 8.001431], [4.016927, 1.164968, 0.198971], [1.691073, 4.543032, 8.102068], [4.50089, 4.059941, 0.299608], [0.328747, 0.087897, 2.07526], [2.517386, 2.876053, 2.07526], [1.20711, 1.648059, 4.450127], [4.016927, 1.164968, 3.951549], [1.691073, 4.543032, 4.34949], [4.50089, 4.059941, 3.850912], [5.379253, -0.087897, 6.225779], [3.190614, 2.831947, 6.225779], [0.0, 0.0, -0.0], [2.854, 2.854, -0.0], [0.0, 0.0, 4.150519], [2.854, 2.854, 4.150519], [2.879455, -0.130079, 2.07526], [0.003742, 2.758889, 2.07526], [2.828545, 0.130079, 6.225779], [-0.003742, 2.949111, 6.225779]]}}, {"material": "SrSnO₃", "is_an_ordered_model_of_an_alloy": false, "strains_along_the_cell_vectors_in_the_plane_percent": [-0.26, -0.26], "principal_strains_in_the_plane_percent": [-0.26, -0.26], "strain_along_the_growth_percent": 0.15, "mean_bonds_A": {"Sn–O": 2.058}, "mean_B_O_B_angles_degrees": {"in the plane": 158.0, "across the plane": 158.5}, "electronic_permittivity_r2scan": 3.97, "share_of_exact_exchange": 0.252, "orbitals_of_the_edges_r2scan": {"valence": {"O 2p": 0.992, "Sr 4p": 0.006}, "conduction": {"O 2s": 0.238, "O 2p": 0.206, "Sn 5s": 0.457, "Sr 4s": 0.008, "Sr 5s": 0.092}}, "gap_eV": {"r²SCAN": 2.667, "HSE06": 3.582, "dielectric-dependent hybrid": 4.326, "that hybrid with spin–orbit coupling": 4.331}, "structure_before_relaxing_A": {"symbols": ["O", "O", "O", "O", "O", "O", "O", "O", "O", "O", "O", "O", "Sn", "Sn", "Sn", "Sn", "Sr", "Sr", "Sr", "Sr"], "cell": [[5.708, 0.0, 0.0], [0.0, 5.708, 0.0], [0.0, 0.0, 8.106755]], "positions": [[1.2843, 1.5697, -0.202657], [4.1383, 1.2843, 0.202657], [1.5697, 4.4237, -0.202657], [4.4237, 4.1383, 0.202657], [0.285416, 0.0, 2.026689], [2.568584, 2.854, 2.026689], [1.2843, 1.5697, 4.256035], [4.1383, 1.2843, 3.85072], [1.5697, 4.4237, 4.256035], [4.4237, 4.1383, 3.85072], [-0.285416, 0.0, 6.080067], [3.139416, 2.854, 6.080067], [0.0, 0.0, 0.0], [2.854, 2.854, 0.0], [0.0, 0.0, 4.053378], [2.854, 2.854, 4.053378], [2.854, 0.0, 2.026689], [0.0, 2.854, 2.026689], [2.854, 0.0, 6.080067], [0.0, 2.854, 6.080067]]}, "structure_after_relaxing_A": {"symbols": ["O", "O", "O", "O", "O", "O", "O", "O", "O", "O", "O", "O", "Sn", "Sn", "Sn", "Sn", "Sr", "Sr", "Sr", "Sr"], "cell": [[5.708, 0.0, 0.0], [0.0, 5.708, 0.0], [0.0, 0.0, 8.106422]], "positions": [[1.233996, 1.618288, 7.82329], [4.087996, 1.235712, 0.283132], [1.620004, 4.472288, 7.82329], [4.474004, 4.089712, 0.283132], [0.377557, 0.073893, 2.026605], [2.476443, 2.927893, 2.026605], [1.233996, 1.618288, 4.336343], [4.087996, 1.235712, 3.770079], [1.620004, 4.472288, 4.336343], [4.474004, 4.089712, 3.770079], [5.330443, -0.073893, 6.079816], [3.231557, 2.780107, 6.079816], [0.0, 0.0, -0.0], [2.854, 2.854, -0.0], [0.0, 0.0, 4.053211], [2.854, 2.854, 4.053211], [2.884864, -0.151846, 2.026605], [-0.030864, 2.702154, 2.026605], [2.823136, 0.151846, 6.079816], [0.030864, 3.005846, 6.079816]]}}], "superlattice": {"thicknesses_A": {"Sr₀.₅Pb₀.₅HfO₃": 22.8, "SrSnO₃": 26.3}, "atoms_held": [1, 3, 6, 8, 11, 14, 17, 20, 23, 26, 29, 31, 34, 36, 39, 42, 45, 48, 51, 53, 56, 59, 63, 66, 70, 73, 76, 79, 82, 85, 89, 92, 95, 98, 102, 105, 108, 111, 115, 118], "structure_before_relaxing_A": {"symbols": ["O", "O", "O", "O", "O", "O", "O", "O", "O", "O", "O", "O", "O", "O", "O", "O", "O", "O", "O", "O", "O", "O", "O", "O", "O", "O", "O", "O", "O", "O", "O", "O", "O", "Hf", "Hf", "Hf", "Hf", "Hf", "Hf", "Hf", "Hf", "Hf", "Hf", "Hf", "Sr", "Sr", "Sr", "Pb", "Pb", "Pb", "Sr", "Sr", "Pb", "Pb", "Pb", "O", "O", "O", "O", "O", "O", "O", "O", "O", "O", "O", "O", "O", "O", "O", "O", "O", "O", "O", "O", "O", "O", "O", "O", "O", "O", "O", "O", "O", "O", "O", "O", "O", "O", "O", "O", "O", "O", "O", "Sn", "Sn", "Sn", "Sn", "Sn", "Sn", "Sn", "Sn", "Sn", "Sn", "Sn", "Sn", "Sn", "Sr", "Sr", "Sr", "Sr", "Sr", "Sr", "Sr", "Sr", "Sr", "Sr", "Sr", "Sr", "Sr"], "cell": [[5.708, 0.0, 0.0], [0.0, 5.708, 0.0], [0.0, 0.0, 49.173729]], "positions": [[1.20711, 1.648059, 48.874121], [1.20711, 1.648059, 8.001431], [1.20711, 1.648059, 16.30247], [4.016927, 1.164968, 8.50001], [4.016927, 1.164968, 16.801049], [1.691073, 4.543032, 48.974758], [1.691073, 4.543032, 8.102068], [1.691073, 4.543032, 16.403107], [4.50089, 4.059941, 8.600647], [4.50089, 4.059941, 16.901686], [0.328747, 0.087897, 2.07526], [0.328747, 0.087897, 10.376299], [0.328747, 0.087897, 18.677338], [2.517386, 2.876053, 2.07526], [2.517386, 2.876053, 10.376299], [2.517386, 2.876053, 18.677338], [1.20711, 1.648059, 4.450127], [1.20711, 1.648059, 12.751166], [1.20711, 1.648059, 21.052205], [4.016927, 1.164968, 3.951549], [4.016927, 1.164968, 12.252588], [4.016927, 1.164968, 20.553627], [1.691073, 4.543032, 4.34949], [1.691073, 4.543032, 12.650529], [1.691073, 4.543032, 20.951568], [4.50089, 4.059941, 3.850912], [4.50089, 4.059941, 12.151951], [4.50089, 4.059941, 20.45299], [5.379253, 5.620103, 6.225779], [5.379253, 5.620103, 14.526818], [3.190614, 2.831947, 6.225779], [3.190614, 2.831947, 14.526818], [3.190614, 2.831947, 22.827857], [0.0, 0.0, 0.0], [0.0, 0.0, 8.301039], [0.0, 0.0, 16.602078], [2.854, 2.854, 8.301039], [2.854, 2.854, 16.602078], [0.0, 0.0, 4.150519], [0.0, 0.0, 12.451558], [0.0, 0.0, 20.752597], [2.854, 2.854, 4.150519], [2.854, 2.854, 12.451558], [2.854, 2.854, 20.752597], [2.879455, 5.577921, 2.07526], [2.879455, 5.577921, 10.376299], [2.879455, 5.577921, 18.677338], [0.003742, 2.758889, 2.07526], [0.003742, 2.758889, 10.376299], [0.003742, 2.758889, 18.677338], [2.828545, 0.130079, 6.225779], [2.828545, 0.130079, 14.526818], [5.704258, 2.949111, 6.225779], [5.704258, 2.949111, 14.526818], [5.704258, 2.949111, 22.827857], [1.233996, 1.618288, 24.571331], [1.233996, 1.618288, 32.677753], [1.233996, 1.618288, 40.784175], [4.087996, 1.235712, 25.137595], [4.087996, 1.235712, 33.244017], [4.087996, 1.235712, 41.350439], [4.087996, 1.235712, 0.283132], [1.620004, 4.472288, 24.571331], [1.620004, 4.472288, 32.677753], [1.620004, 4.472288, 40.784175], [4.474004, 4.089712, 25.137595], [4.474004, 4.089712, 33.244017], [4.474004, 4.089712, 41.350439], [4.474004, 4.089712, 0.283132], [0.377557, 0.073893, 26.881068], [0.377557, 0.073893, 34.98749], [0.377557, 0.073893, 43.093912], [2.476443, 2.927893, 26.881068], [2.476443, 2.927893, 34.98749], [2.476443, 2.927893, 43.093912], [1.233996, 1.618288, 29.190806], [1.233996, 1.618288, 37.297228], [1.233996, 1.618288, 45.40365], [4.087996, 1.235712, 28.624542], [4.087996, 1.235712, 36.730964], [4.087996, 1.235712, 44.837386], [1.620004, 4.472288, 29.190806], [1.620004, 4.472288, 37.297228], [1.620004, 4.472288, 45.40365], [4.474004, 4.089712, 28.624542], [4.474004, 4.089712, 36.730964], [4.474004, 4.089712, 44.837386], [5.330443, 5.634107, 22.827857], [5.330443, 5.634107, 30.934279], [5.330443, 5.634107, 39.040701], [5.330443, 5.634107, 47.147123], [3.231557, 2.780107, 30.934279], [3.231557, 2.780107, 39.040701], [3.231557, 2.780107, 47.147123], [0.0, 0.0, 24.854463], [0.0, 0.0, 32.960885], [0.0, 0.0, 41.067307], [2.854, 2.854, 24.854463], [2.854, 2.854, 32.960885], [2.854, 2.854, 41.067307], [2.854, 2.854, 0.0], [0.0, 0.0, 28.907674], [0.0, 0.0, 37.014096], [0.0, 0.0, 45.120518], [2.854, 2.854, 28.907674], [2.854, 2.854, 37.014096], [2.854, 2.854, 45.120518], [2.884864, 5.556154, 26.881068], [2.884864, 5.556154, 34.98749], [2.884864, 5.556154, 43.093912], [5.677136, 2.702154, 26.881068], [5.677136, 2.702154, 34.98749], [5.677136, 2.702154, 43.093912], [2.823136, 0.151846, 22.827857], [2.823136, 0.151846, 30.934279], [2.823136, 0.151846, 39.040701], [2.823136, 0.151846, 47.147123], [0.030864, 3.005846, 30.934279], [0.030864, 3.005846, 39.040701], [0.030864, 3.005846, 47.147123]]}, "structure_after_relaxing_A": {"symbols": ["O", "O", "O", "O", "O", "O", "O", "O", "O", "O", "O", "O", "O", "O", "O", "O", "O", "O", "O", "O", "O", "O", "O", "O", "O", "O", "O", "O", "O", "O", "O", "O", "O", "Hf", "Hf", "Hf", "Hf", "Hf", "Hf", "Hf", "Hf", "Hf", "Hf", "Hf", "Sr", "Sr", "Sr", "Pb", "Pb", "Pb", "Sr", "Sr", "Pb", "Pb", "Pb", "O", "O", "O", "O", "O", "O", "O", "O", "O", "O", "O", "O", "O", "O", "O", "O", "O", "O", "O", "O", "O", "O", "O", "O", "O", "O", "O", "O", "O", "O", "O", "O", "O", "O", "O", "O", "O", "O", "O", "Sn", "Sn", "Sn", "Sn", "Sn", "Sn", "Sn", "Sn", "Sn", "Sn", "Sn", "Sn", "Sn", "Sr", "Sr", "Sr", "Sr", "Sr", "Sr", "Sr", "Sr", "Sr", "Sr", "Sr", "Sr", "Sr"], "cell": [[5.708, 0.0, 0.0], [0.0, 5.708, 0.0], [0.0, 0.0, 49.173729]], "positions": [[1.246156, 1.620513, 48.891935], [1.20711, 1.648059, 8.001431], [1.209386, 1.648146, 16.303627], [4.016927, 1.164968, 8.50001], [4.01876, 1.169971, 16.802247], [1.625567, 4.47241, 48.94434], [1.691073, 4.543032, 8.102068], [1.689018, 4.544186, 16.399165], [4.50089, 4.059941, 8.600647], [4.49842, 4.06471, 16.898265], [0.333501, 0.055772, 2.083607], [0.328747, 0.087897, 10.376299], [0.328963, 0.081115, 18.676923], [2.506121, 2.903807, 2.074858], [2.517386, 2.876053, 10.376299], [2.517611, 2.887807, 18.677071], [1.20413, 1.652939, 4.442498], [1.20711, 1.648059, 12.751166], [1.206785, 1.654709, 21.027464], [4.014416, 1.164956, 3.941737], [4.016927, 1.164968, 12.252588], [4.020119, 1.173229, 20.536767], [1.690951, 4.544844, 4.360041], [1.691073, 4.543032, 12.650529], [1.691474, 4.548418, 20.95297], [4.501912, 4.059821, 3.86056], [4.50089, 4.059941, 12.151951], [4.49693, 4.069473, 20.451975], [5.378511, 5.630246, 6.227162], [5.379253, 5.620103, 14.526818], [3.189173, 2.825792, 6.221802], [3.190614, 2.831947, 14.526818], [3.186459, 2.806036, 22.821442], [0.003477, 0.018794, 0.022548], [0.0, 0.0, 8.301039], [-0.000359, 0.002451, 16.600922], [2.854, 2.854, 8.301039], [2.85353, 2.857249, 16.60122], [-0.000233, 0.00162, 4.154553], [0.0, 0.0, 12.451558], [0.001133, 0.004719, 20.74495], [2.85252, 2.854578, 4.147923], [2.854, 2.854, 12.451558], [2.856004, 2.860089, 20.746376], [2.879116, 5.571345, 2.075986], [2.879455, 5.577921, 10.376299], [2.87874, 5.583847, 18.674304], [-0.009605, 2.784863, 2.063902], [0.003742, 2.758889, 10.376299], [0.000384, 2.767729, 18.681532], [2.829246, 0.130993, 6.227534], [2.828545, 0.130079, 14.526818], [5.706319, 2.945364, 6.223013], [5.704258, 2.949111, 14.526818], [5.734196, 2.926348, 22.839979], [1.235813, 1.613126, 24.577868], [1.233996, 1.618288, 32.677753], [1.233528, 1.618166, 40.783205], [4.08261, 1.229459, 25.127744], [4.087996, 1.235712, 33.244017], [4.087521, 1.233696, 41.350364], [4.047404, 1.215655, 0.248533], [1.644584, 4.4933, 24.605191], [1.620004, 4.472288, 32.677753], [1.621037, 4.472106, 40.784272], [4.464618, 4.094435, 25.173665], [4.474004, 4.089712, 33.244017], [4.475562, 4.087891, 41.350165], [4.457352, 4.090826, 0.280212], [0.372555, 0.081654, 26.881357], [0.377557, 0.073893, 34.98749], [0.378471, 0.074226, 43.093292], [2.473025, 2.909468, 26.883913], [2.476443, 2.927893, 34.98749], [2.47716, 2.925529, 43.094229], [1.231928, 1.614799, 29.195784], [1.233996, 1.618288, 37.297228], [1.237672, 1.614844, 45.404758], [4.086139, 1.232947, 28.630874], [4.087996, 1.235712, 36.730964], [4.087121, 1.231689, 44.843061], [1.618026, 4.469575, 29.187322], [1.620004, 4.472288, 37.297228], [1.621792, 4.469286, 45.40348], [4.471628, 4.086403, 28.626192], [4.474004, 4.089712, 36.730964], [4.477191, 4.084395, 44.834949], [5.368662, 5.668237, 22.819319], [5.329488, 5.630571, 30.935129], [5.330443, 5.634107, 39.040701], [5.363718, 5.635365, 47.143979], [3.230431, 2.78033, 30.935215], [3.231557, 2.780107, 39.040701], [3.23242, 2.79681, 47.148426], [-0.007262, -0.015804, 24.85274], [0.0, 0.0, 32.960885], [0.000436, -0.000846, 41.066977], [2.859757, 2.85576, 24.859081], [2.854, 2.854, 32.960885], [2.854312, 2.853014, 41.068001], [2.848684, 2.85294, 0.017525], [-0.002712, -0.00308, 28.908611], [0.0, 0.0, 37.014096], [0.000691, -0.003381, 45.118716], [2.851844, 2.85044, 28.909792], [2.854, 2.854, 37.014096], [2.856427, 2.851676, 45.122664], [2.879132, 5.55723, 26.884906], [2.884864, 5.556154, 34.98749], [2.885746, 5.554066, 43.095378], [5.676088, 2.694023, 26.890154], [5.677136, 2.702154, 34.98749], [5.678602, 2.699664, 43.092596], [2.824133, 0.140939, 22.817694], [2.821925, 0.149915, 30.934437], [2.823136, 0.151846, 39.040701], [2.834256, 0.143248, 47.146502], [0.029003, 3.004396, 30.936543], [0.030864, 3.005846, 39.040701], [0.033507, 3.00213, 47.136082]]}}, "run_times": ["r²SCAN relaxation of a strained layer in the DFT code, 4 runs (20 atoms): 38 to 60 s each on 16 vCPUs (AMD EPYC).", "r²SCAN bands and permittivity of a strained layer in the DFT code, 2 runs (20 atoms): 55 to 103 s each on 16 vCPUs (AMD EPYC).", "r²SCAN, HSE06, dielectric-dependent hybrid and spin–orbit levels of a strained layer in the DFT code, 2 runs (20 atoms): 187 to 312 s each on 16 vCPUs (AMD EPYC, Intel Xeon).", "r²SCAN relaxation of the superlattice (120 atoms): 161 s on 16 vCPUs (AMD EPYC)."]}